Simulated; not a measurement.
{"formula": "KNbS4", "space_group": "C2/c", "property": "pair of antisites", "of": {"defect": "K and Nb on each other's sites", "charge": 0}, "method": {"name": "r²SCAN+rVV10 supercell, relaxed in a fixed cell", "program": "dft", "known_error": "It wasn't checked against measurement; in our tests larger cells changed it by up to 0.52 eV, and may change it by more where the two atoms aren't neighbours or leave their sites."}, "notes": ["Only the neutral defect was calculated, though in a crystal with a gap a charged one may cost less."], "caution": "The crystal's structure or ground state is in some doubt; see the notes after the results.", "structure": {"cell": {"a": 7.741, "b": 12.34, "c": 6.576, "beta": 93}, "sites": [["K", "4e", 0, 0.1337, 0.25], ["Nb", "4e", 0, 0.5604, 0.25], ["S", "8f", 0.1017, 0.2636, 0.6548], ["S", "8f", 0.2112, 0.5123, 0.5131]], "relaxed_in": "r²SCAN+rVV10", "starting_structure": "a calculated one from the Alexandria database"}, "values": {"energy_to_exchange_two_nearby_atoms_eV": null}, "ground_state": {"method": "r²SCAN+rVV10", "program": "dft", "energy_above_hull_meV_per_atom": 62, "magnetic_order": "none"}, "notes_on_the_results": {"notes": ["Its energy isn't settled. Of the 34 atoms over 5.0 Å away, it moves 14 by more than the 0.5 Å that is allowed. The largest such move is S's 1.65 Å, so the supercell may be too small for it, or the crystal unstable. In a supercell of 60 atoms that repeats every 10.4 Å, the calculation gave 2.06 eV for the exchange of K–Nb (3.97 Å). The swap is set against the supercell relaxed without it, which lies 0.04 eV above the undistorted crystal. A lone swap's energy in this crystal may be very different, so nothing here counts as a value. A learned potential (PET-OMat) gave DFT its first guess.", "The remaining notes are on the crystal's structure and ground state.", "At its size, the gap in r²SCAN+rVV10 is typically 20 to 40% too narrow, by our tests, and can be under half the real one."]}, "run_times": {"this_property": ["The learned potential PET-OMat, relaxations of a supercell with an antisite pair (60 atoms, 1 defect position): 2.4 min on 16 vCPUs (Intel Xeon).", "r²SCAN+rVV10 relaxation in a fixed cell, 3 runs (60 atoms, 6 k-points): from 41 s (11 steps) to 75 s (19 steps) on 16 vCPUs, summing to 2.9 min.", "r²SCAN+rVV10 single point, 6 runs (60 atoms): from 24 s to 89 s (both of those: 6 k-points, spin-polarised) on 16 vCPUs, summing to 4.1 min.", "r²SCAN+rVV10 single point, 2 runs (12 atoms): 8 s (60 k-points) and 10 s (30 k-points) on 4 vCPUs.", "Together these used 2.5 vCPU-hours.", "Its runs, timed or not, include those on the perfect crystal."]}}